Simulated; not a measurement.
{"formula": "Sr(IO3)2·H2O", "space_group": "C2/c", "property": "electronic permittivity and Born charges", "method": {"name": "HSE06 perturbation theory, with the ions held, on the structure from r²SCAN", "program": "dft", "known_error": "In our tests of HSE06 on 19 crystals without moments, the electronic permittivity was typically 2% from the measured one, and at worst 35% too low, but no tested crystal was molecular or hydrogen-bonded."}, "notes": ["The indices and the reflectance, at normal incidence, hold well below the gap and above the vibrations, and the polarisability is by Clausius and Mossotti's relation. A single permittivity is a mean over directions, and the single index and the reflectance follow from the mean electronic permittivity. The principal indices are listed lowest first, and the birefringence is their spread.", "Tensors have x along a and y in the plane of a and b, and a Born tensor is that of the atom at its site's listed position, with a row for each direction of the field. An element's sites are numbered in the structure's order.", "The structure's stability wasn't tested in HSE06.", "The values leave out spin–orbit coupling.", "The remaining notes are on the crystal's structure and ground state.", "The gap in r²SCAN is typically 20 to 30% too narrow, by our tests."], "values": {"electronic_permittivity": 3.16, "refractive_index": 1.78, "principal_refractive_indices": [1.729, 1.77, 1.835], "birefringence": 0.106, "reflectance_below_the_gap": 0.078, "electronic_polarisability_Å3_per_formula_unit": 16.7, "electronic_permittivity_tensor": [[3.15, 0, 0.05], [0, 2.99, 0], [0.05, 0, 3.35]], "born_charges_e": [{"site": "Sr", "mean": 2.77, "tensor": [[2.48, 0, 0.12], [0, 2.84, 0], [0.03, 0, 2.98]]}, {"site": "H", "mean": 0.57, "tensor": [[0.45, -0.07, -0.05], [-0.17, 0.45, 0.36], [-0.17, 0.26, 0.82]]}, {"site": "I", "mean": 3.33, "tensor": [[3.35, -0.81, 0.21], [-0.48, 2.95, 0.42], [0.31, 0.49, 3.69]]}, {"site": "O1", "mean": -1.16, "tensor": [[-1.0, 0, 0.01], [0, -1.21, 0], [0.14, 0, -1.28]]}, {"site": "O2", "mean": -1.66, "tensor": [[-1.62, -0.65, -0.61], [-0.06, -1.76, -0.2], [-0.31, -0.21, -1.6]]}, {"site": "O3", "mean": -1.47, "tensor": [[-1.24, 0.29, -0.34], [0.19, -1.34, 0.28], [-0.69, 0.69, -1.84]]}, {"site": "O4", "mean": -1.57, "tensor": [[-1.68, 0.04, 0.73], [0.38, -1.12, -0.5], [0.77, -0.08, -1.92]]}]}, "structure": {"cell": {"a": 13.26, "b": 7.738, "c": 8.906, "beta": 133.09}, "sites": [["Sr", "4e", 0, 0.1589, 0.25], ["H", "8f", 0.0269, 0.2384, 0.8618], ["I", "8f", 0.1889, 0.4674, 0.704], ["O", "4e", 0, 0.8338, 0.25], ["O", "8f", 0.0816, 0.3372, 0.0926], ["O", "8f", 0.1437, 0.0667, 0.621], ["O", "8f", 0.183, 0.4132, 0.5001]], "relaxed_in": "r²SCAN", "starting_structure": "a measured one from the Crystallography Open Database"}, "ground_state": {"method": "r²SCAN", "program": "dft", "energy_above_hull_meV_per_atom": 5, "magnetic_order": "none"}, "run_times": {"this_property": ["HSE06 single point (24 atoms, 2×2×2 k-mesh): 10 s on 16 vCPUs (AMD EPYC).", "HSE06 DFPT permittivity and Born charges with their ground state (24 atoms, 2×2×2 k-mesh, further k-points of its own for the field's response): 55 s on 16 vCPUs (AMD EPYC).", "Together these used 17 vCPU-minutes."]}}